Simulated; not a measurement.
{"formula": "LiScOSe", "space_group": "I-4m2", "property": "spin–orbit splittings at the band edges", "method": {"name": "r²SCAN with spin–orbit coupling", "program": "dft", "known_error": "In our tests on 11 semiconductors with no atom heavier than tellurium, r²SCAN's split-off energies were typically 5% under the measured ones (in Carrier and Wei, arXiv:cond-mat/0403409), while its gaps are usually too narrow, and its spin splittings have had only one test against measurement (Sakano et al., arXiv:1205.3005)."}, "notes": ["The bands, and so the gap, were made self-consistent with spin–orbit coupling, with no atom moved.", "Coordinates of k are in the reciprocal axes of the conventional cell.", "The remaining notes are on the crystal's structure and ground state.", "The gap in r²SCAN is typically 20 to 30% too narrow, by our tests."], "values": {"r²SCAN_gap_without_the_coupling_eV": 1.31, "r²SCAN_gap_with_the_coupling_eV": 1.31, "valence_top_at": "near k = (0.51, 0, 0.04)", "conduction_bottom_at": "near k = (0.5, 0.5, 0.33)", "valence_spin_splitting_meV": 0, "conduction_spin_splitting_meV": 0, "conduction_spin_splitting_coefficient_α_eV_Å": "under 0.05"}, "structure": {"cell": {"a": 3.728, "c": 18.855}, "sites": [["Li", "4e", 0, 0, 0.2021], ["Sc", "4f", 0, 0.5, 0.0507], ["O", "2a", 0, 0, 0], ["O", "2b", 0, 0, 0.5], ["Se", "4e", 0, 0, 0.3388]], "relaxed_in": "r²SCAN", "starting_structure": "a calculated one from the Open Quantum Materials Database"}, "ground_state": {"method": "r²SCAN", "program": "dft", "energy_above_hull_meV_per_atom": 89, "magnetic_order": "none"}, "notes_on_the_results": {"notes": ["Without the coupling, neither edge is a threefold level that lies clear of the other bands, so no split-off energy is given.", "Spins at the valence edge: the band's two branches lie within 1 meV of each other. The edge lies 0.155 Å⁻¹ from the zone-boundary point k = (0.5, 0, 0.5), where time reversal makes them meet, and 1.3 meV higher than the band there. That is more than the splitting, so the edge has been moved by something else, and no linear coefficient describes it. Close to that point the band's branches part by 2αk, with α of 0.05 eV Å along [0 1 0] and next to nothing across it, which doesn't count as the edge's.", "Spins at the conduction edge: the band's two branches lie within 1 meV of each other. Near the zone-boundary point k = (0.5, 0.5, 0) they have no splitting that is linear in k, or one with a coefficient under 0.05 eV Å."]}, "run_times": {"this_property": ["r²SCAN+SOC single point with band energies (8 atoms, 72 k-points, with a search for the band edges over many further k-points): 18 s on 16 vCPUs (Intel Xeon)."]}}